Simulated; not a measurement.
{"formula": "Ag2RhF5", "space_group": "Cmcm", "property": "large polarons", "method": {"name": "r²SCAN, by Fröhlich's model and Feynman's solution of it, from the band masses, the Born charges and the vibrations at Γ", "program": "dft", "known_error": "In our tests on six simple semiconductors and halides, the electrons' coupling lay within 20% of the value that follows from measurements in five (listed by Devreese, arXiv:cond-mat/0004497) and was half of it in CuCl (whose measured phonon we took from memory), and holes, edges of d or f bands and compounds of Pb, Bi or Po weren't tested."}, "notes": ["Masses are in electron masses, at the polar phonons' energy from each band edge, and α is the Fröhlich coupling. The model leaves out short-range forces, which can trap a carrier whatever its α.", "Here k is in the reciprocal vectors of the cell that is given.", "The remaining notes are on the crystal's structure and ground state.", "r²SCAN puts Cu's and Ag's filled d levels too high, so such a compound's gap is typically 1 to 2 eV too narrow, and can close."], "caution": "Some of these results are doubtful; see the notes after them.", "values": {"electron_frohlich_coupling": null, "electron_polaron_binding_meV": null, "electron_polaron_mass_m_e": null, "hole_frohlich_coupling": null, "hole_polaron_binding_meV": null, "hole_polaron_mass_m_e": null, "mean_longitudinal_polar_phonon_meV": null}, "structure": {"cell": {"a": 3.992, "b": 12.579, "c": 10.176}, "sites": [["Ag", "8f", 0, 0.1298, 0.1046], ["Rh", "4c", 0, 0.838, 0.25], ["F", "4c", 0, 0.3182, 0.25], ["F", "8f", 0, 0.0522, 0.6137], ["F", "8f", 0, 0.2732, 0.6113]], "relaxed_in": "r²SCAN", "starting_structure": "a calculated one from the Alexandria database"}, "ground_state": {"method": "r²SCAN", "program": "dft", "energy_above_hull_meV_per_atom": 61, "magnetic_order": "none"}, "notes_on_the_results": {"notes": ["A polar vibration is so soft that the coupling depends on small errors in the forces. The lowest polar one lies at 21 cm⁻¹, and its kinetic energy is 51% F and 46% Ag. Adding (2.5 meV)² to the square of each vibration's energy changes the coupling by more than our limit of 8%.", "ε∞ is 3.51 and ε₀ is too large to be sure of, and 1/ε∞ − 1/ε₀, as a mean over directions, is 0.172. The longitudinal polar modes that screen most lie between 3 and 69 meV. One mean stands for them only roughly. Of all this, only ε∞ counts as a value.", "Electrons, at Γ: the conductivity mass is 0.70, and α uses ⟨√m⟩² = 1.0. Summed over the polar modes, α is 6.11, and with a mean phonon of 17 meV the length √(ħ/2mω) is 14.7 Å. The polaron is bound by 116 meV, and its mass is 27. With the band's anisotropy, the coupling is taken to add to the polaron's mass as α = 8.28 would in a round band. By direction and band, the masses run from about 0.28 to 3.2 or more, so one mass stands for them only roughly. The polaron's binding and mass are unsure, since so strongly coupled a carrier may well trap itself and hop, which a large polaron's model doesn't describe. None of these numbers for the electrons counts as a value, since they rest on that soft vibration.", "Holes, at a point near k = (0.5, 0.5, 0.41): the conductivity mass is 4.9, and α uses ⟨√m⟩² = 8.2, over 2 bands. Summed over the polar modes, α is 14.84, and with a mean phonon of 19 meV the length √(ħ/2mω) is 5.0 Å. The polaron is bound by 486 meV, and its mass is 15000. With the band's anisotropy, the coupling is taken to add to the polaron's mass as α = 20.42 would in a round band. The bands' mixing, which is left out, would make the polaron heavier. By direction and band, the masses run from about 2.9 to 120 or more, so one mass stands for them only roughly. The polaron's binding and mass are unsure, since so strongly coupled a carrier may well trap itself and hop, which a large polaron's model doesn't describe. None of these numbers for the holes counts as a value, since they rest on that soft vibration, and since in r²SCAN another valley at a point near k = (0.2, 1, 0.46), or a flat stretch of the band, lies within 0.05 eV of their edge, and the model leaves that out.", "With so narrow a calculated gap, ε∞ and a light band's mass can be far off, and the polarons' values with them."]}, "run_times": {"this_property": ["r²SCAN DFPT Γ-point phonons, permittivity and Born charges with their ground state (16 atoms, 96 k-points, further k-points of its own for the field's response): 3.2 min on 16 vCPUs (Intel Xeon).", "r²SCAN single point with band energies, 2 runs (16 atoms, 96 k-points): 23 s (bands at 56 k-points) and 40 s (bands at 197 k-points) on 16 vCPUs (Intel Xeon).", "r²SCAN single point with band energies, 3 runs (16 atoms, 96 k-points): from 15 s (bands at 1 k-point) to 25 s (bands at 15 k-points) on 4 vCPUs (Intel Xeon), summing to 63 s.", "Together these used 73 vCPU-minutes."]}}